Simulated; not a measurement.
{"property": "core-level binding energies and their shifts (XPS)", "surface": "bare α-Al₂O₃(0001)", "species": "ZnMe2 (dimethylzinc), after a reaction on the surface. It is split into CH3Zn (bonded to the surface's O) and CH3 (bonded to the surface's Al). Within the adsorbate 1 Zn–C bond opened. Within the slab 1 Al–O bond formed.", "structure_from": "r²SCAN+rVV10 in our DFT code relaxed it, after a search with a learned potential. That search was for the whole adsorbate and met this product on the way, so other products may lie lower, and the barrier to it wasn't calculated. In that functional it lies at -2.13 eV from the clean slab and the free adsorbate.", "series": ["Core levels of the products of the adsorption of ZnMe2 on bare oxides, changing the oxide", "Core levels of the products of the adsorption of ZnMe2 on α-Al₂O₃(0001), changing how the surface is ended"], "slab": "The slab was cut from the bulk crystal, with 4 Al–O₃–Al layers, of which the lowest is held. Its back is bare and relaxed. Here its cell has 56 Al, 84 O, Zn, 2 C and 6 H in all, on 1.37 nm², which makes 0.73 of the added species per nm².", "definition": "A binding energy is the energy that takes one electron out of that atom's core shell, with the other electrons relaxed and the nuclei held, as in the main line of an X-ray photoelectron spectrum (XPS). It counts from the clean face's vacuum level, with the substrate's own lines held where they are on the clean face, as spectra are aligned in practice. A measured spectrum counts from the sample's Fermi level, and so lies several eV lower, so it's the distances between the lines here, the substrate's included, that compare with one. A shift is this line less the other, so that a positive one is a higher binding energy. Its initial-state part is the change in the depth of the shell's Kohn–Sham level without a hole, and its final-state part is the rest, which is negative where the hole is better screened. Satellites, multiplets and vibrations are left out.", "method": "Plane-wave PAW DFT in VASP 6.6.1, in r²SCAN, HSE06 and PBEsol, all on that one structure, with a cutoff of 450 eV, real-space projectors, Gaussian smearing of 0.05 eV, the Γ point, and the Coulomb kernel cut off across the vacuum. The PAW files are Al_GW, O, Zn, C and H. Each energy is the difference of two self-consistent total energies, with and without the hole (ΔSCF). The hole is spherical and has no spin, and the rest of the core is frozen. The runs have no spin. The electron leaves the slab. Our own classical correction turns the thin slab, with a hole in every cell, into a thick solid with one hole. It treats the hole as a charge in a layered dielectric (after Komsa and Pasquarello, Phys. Rev. Lett. 110, 095505, 2013), whose permittivity is the slab's own answer to a field in r²SCAN. With a hole the bands' fillings are held, with few or no empty bands, so VASP's warnings of too few bands and of their order are expected. The energy is minimised until a step gains under 3 meV, or for at most 16 steps (twice, if those still gain over 30), in PBEsol from the ground state's orbitals, and then in each other functional from the last one's. That aims at the state which grows out of the ground state, though where the hole pulls an empty level down, electrons can drift into it. Charges are Bader's, from critic2, and count the hole's own. They're only a rough guide to a shift, since a hole makes its atom's basin swell, and the border between two atoms of one element moves easily. So a species' gain of Bader electrons overstates what the hole draws from the slab, most of all where its atom is bonded to the surface. A bond here is a distance within about 0.4 Å of the sum of two covalent radii.", "scale": "The calculation gives only differences, so each functional is made to match one measured line of each element, which no shift depends on: Zn 2p3/2 at 1021.8 eV from the Fermi level in zinc (as given by the X-Ray Data Booklet), with HSE06 made to match r²SCAN on ZnMe2 gas instead; C 1s at 290.84 eV in CH4 gas (as given by Wang and Chong, 2025); O 1s at 539.9 eV in H2O gas (as given by Ozaki et al., 2016); Al 2p3/2 at 72.7 eV from the Fermi level in aluminium (as given by Preobrajenski et al., 2021), with HSE06 made to match r²SCAN on AlCl3 gas instead. ", "known_errors": "Our lab check was on OH, water and small molecules on oxides, half of them on TiO₂. r²SCAN missed 14 measured shifts between two lines of one element in one sample by 0.30 eV on average, or 11% of their mean size (HSE06 by 0.31 eV and PBEsol by 0.29 eV), and by 1.1 at most, and had the right sign in 14 of the 14 of 0.2 eV or more. It missed 4 distances between lines of unlike elements by 0.34 eV on average, or 0.16% (HSE06 by 0.26 eV and PBEsol by 0.53 eV), and by 0.5 at most. That met our own marks. It had no case like this one, with such a species on this sort of substrate, so these values' errors may be larger. The scale of Zn and Al is set in a metallic crystal, and carries over to other materials less well. On such scales r²SCAN's binding energies of gases were off from measurements by -0.1 to +0.1 eV for Sn, -1.2 to -0.3 eV for Ti, -1.1 to -0.3 eV for Cr, +0.3 to +0.4 eV for Fe and +0.2 to +0.9 eV for Co (at most 0.3%), and no other element was tested. A distance between such a line and another element's has that error too, and shifts between like compounds should be surer. On the molecules by which we chose the PAW files, r²SCAN's shifts differed on average from those of all-electron PySCF, whose whole core relaxes, by 0.14 eV for Zn (6%; 3 molecules; 0.29 eV in the final-state part alone), 0.05 eV for C (1%; 10 molecules; 0.03 eV in the final-state part alone), 0.03 eV for O (2%; 8 molecules; 0.05 eV in the final-state part alone) and 0.15 eV for Al (6%; 6 molecules; 0.09 eV in the final-state part alone). In tests on a few insulators and semiconductors, a line moved by 0.03 eV on average and 0.16 at most with the holes twice as far apart, at the same coverage (21 holes, in PBEsol); by 0.03 eV on average and 0.10 at most with a thicker slab (9 holes, in PBEsol); by 0.01 eV on average and 0.08 at most with a finer k-mesh (15 holes, in PBEsol); by 0.03 eV on average and 0.13 at most with a cutoff of 600 eV and exact projectors (9 holes, in r²SCAN). Between our thin slabs of one compound, the distance of the substrate's own lines from each other varies by up to about 0.4 eV (0.7 in SrTiO₃). No shift of a surface species from a free molecule was checked against measurements, and such a one also has the error of the face's vacuum level. The lines are for this coverage, and include the field of the species in the other cells. In three PBEsol tests outside metals, a quarter of the coverage moved a line by 0.14 to 0.37 eV, or 14 to 27% of the species' change to the vacuum level. A line also depends on its structure: bonds 0.02 Å shorter moved one molecule's Hf 4f by 0.22 eV.", "substrate": {"about": "Its own lines are of a hole on one atom near the clean slab's middle, which is only 3 Å under its outermost atoms, moved by their initial-state shifts to the mean of that element's atoms there.", "binding_energy_eV": {"Al 2p3/2": {"r²SCAN": 78.69, "HSE06": 78.57, "PBEsol": 78.47}, "O 1s": {"r²SCAN": 535.34, "HSE06": 535.24, "PBEsol": 535.46}}, "electronic_permittivity_in_the_slab's_middle_in_r²SCAN": 3.2, "change_of_the_vacuum_level_from_the_clean_face's_in_r²SCAN_eV": 0.72}, "lines": [{"line": "Zn 2p3/2", "atom": "Zn1", "which_is": "Zn in CH3Zn, bonded to C, and to 2 O of the surface", "atoms_like_it_with_itself": 1, "bond_lengths_ang": {"C": [1.92], "surface O": [2.01, 2.06]}, "height_over_the_clean_face's_outermost_heavy_atom_ang": 1.4, "binding_energy_eV": {"r²SCAN": 1026.46, "HSE06": 1026.48, "PBEsol": 1026.41}, "shifts": [{"from": "free ZnMe2's Zn bonded to 2 C", "eV": {"r²SCAN": -2.23, "HSE06": -2.21, "PBEsol": -2.25}, "initial-state_part_in_r²SCAN_eV": -1.38, "final-state_part_in_r²SCAN_eV": -0.85}], "in_r²SCAN": {"bader_charge_without_and_with_the_hole_e": [1.05, 1.64], "species'_gain_of_bader_electrons_with_the_hole": 0.2, "correction_for_the_hole's_images_already_included_eV": 2.41}}, {"line": "C 1s", "atom": "C2", "which_is": "C in CH3, bonded to 3 H, and to Al of the surface", "atoms_like_it_with_itself": 1, "bond_lengths_ang": {"H": [1.09, 1.09, 1.1], "surface Al": [1.96]}, "height_over_the_clean_face's_outermost_heavy_atom_ang": 2.5, "binding_energy_eV": {"r²SCAN": 287.45, "HSE06": 287.48, "PBEsol": 287.6}, "shifts": [{"from": "free ZnMe2's C bonded to 3 H and Zn", "eV": {"r²SCAN": -2.1, "HSE06": -2.07, "PBEsol": -2.09}, "initial-state_part_in_r²SCAN_eV": -1.35, "final-state_part_in_r²SCAN_eV": -0.75}], "in_r²SCAN": {"bader_charge_without_and_with_the_hole_e": [-0.72, -1.33], "species'_gain_of_bader_electrons_with_the_hole": 0.17, "correction_for_the_hole's_images_already_included_eV": 2.54}}, {"line": "C 1s", "atom": "C3", "which_is": "C in CH3Zn, bonded to 3 H and Zn", "atoms_like_it_with_itself": 1, "bond_lengths_ang": {"H": [1.09, 1.09, 1.09], "Zn": [1.92]}, "height_over_the_clean_face's_outermost_heavy_atom_ang": 3.2, "binding_energy_eV": {"r²SCAN": 288.01, "HSE06": 287.98, "PBEsol": 288.17}, "shifts": [{"from": "free ZnMe2's C bonded to 3 H and Zn", "eV": {"r²SCAN": -1.55, "HSE06": -1.58, "PBEsol": -1.52}, "initial-state_part_in_r²SCAN_eV": -0.61, "final-state_part_in_r²SCAN_eV": -0.94}], "in_r²SCAN": {"bader_charge_without_and_with_the_hole_e": [-0.36, -1.16], "species'_gain_of_bader_electrons_with_the_hole": 0.16, "correction_for_the_hole's_images_already_included_eV": 2.62}}, {"line": "O 1s", "atom": "O4", "which_is": "surface O bonded to 3 Al, and to Zn of the species", "atoms_like_it_with_itself": 2, "bond_lengths_ang": {"Al": [1.83, 1.84, 1.97], "species Zn": [2.01]}, "height_over_the_clean_face's_outermost_heavy_atom_ang": -0.1, "binding_energy_eV": {"r²SCAN": 535.41, "HSE06": 535.34, "PBEsol": 535.56}, "shifts": [{"from": "the substrate's own line", "eV": {"r²SCAN": 0.08, "HSE06": 0.1, "PBEsol": 0.1}, "initial-state_part_in_r²SCAN_eV": 0.02, "final-state_part_in_r²SCAN_eV": 0.06}], "in_r²SCAN": {"bader_charge_without_and_with_the_hole_e": [-1.6, -0.94], "correction_for_the_hole's_images_already_included_eV": 2.24}}, {"line": "Al 2p3/2", "atom": "Al5", "which_is": "surface Al bonded to 3 O, and to C of the species", "atoms_like_it_with_itself": 1, "bond_lengths_ang": {"O": [1.75, 1.76, 1.84], "species C": [1.96]}, "height_over_the_clean_face's_outermost_heavy_atom_ang": 0.6, "binding_energy_eV": {"r²SCAN": 77.3, "HSE06": 77.23, "PBEsol": 77.26}, "shifts": [{"from": "the substrate's own line", "eV": {"r²SCAN": -1.39, "HSE06": -1.35, "PBEsol": -1.22}, "initial-state_part_in_r²SCAN_eV": -1.67, "final-state_part_in_r²SCAN_eV": 0.28}], "in_r²SCAN": {"bader_charge_without_and_with_the_hole_e": [2.43, 2.79], "correction_for_the_hole's_images_already_included_eV": 2.31}}, {"line": "O 1s", "atom": "O6", "which_is": "surface O bonded to 5 Al", "atoms_like_it_with_itself": 1, "bond_lengths_ang": {"Al": [1.87, 1.95, 2.02, 2.08, 2.17]}, "height_over_the_clean_face's_outermost_heavy_atom_ang": -2.2, "binding_energy_eV": {"r²SCAN": 535.66, "HSE06": 535.56, "PBEsol": 535.78}, "shifts": [{"from": "the substrate's own line", "eV": {"r²SCAN": 0.33, "HSE06": 0.33, "PBEsol": 0.32}, "initial-state_part_in_r²SCAN_eV": 0.38, "final-state_part_in_r²SCAN_eV": -0.05}], "in_r²SCAN": {"bader_charge_without_and_with_the_hole_e": [-1.7, -0.99], "correction_for_the_hole's_images_already_included_eV": 2.08}}, {"line": "Al 2p3/2", "atom": "Al7", "which_is": "surface Al bonded to 5 O", "atoms_like_it_with_itself": 1, "bond_lengths_ang": {"O": [1.72, 1.72, 1.76, 2.17, 2.21]}, "height_over_the_clean_face's_outermost_heavy_atom_ang": -0.6, "binding_energy_eV": {"r²SCAN": 78.49, "HSE06": 78.42, "PBEsol": 78.31}, "shifts": [{"from": "the substrate's own line", "eV": {"r²SCAN": -0.2, "HSE06": -0.16, "PBEsol": -0.16}, "initial-state_part_in_r²SCAN_eV": -0.39, "final-state_part_in_r²SCAN_eV": 0.19}], "in_r²SCAN": {"bader_charge_without_and_with_the_hole_e": [2.48, 2.9], "correction_for_the_hole's_images_already_included_eV": 2.15}}], "agreement_of_the_functionals": {"shifts_whose_sign_they_agree_on": 6, "shifts_whose_sign_they_disagree_on": 0, "other_shifts_within_0.1_eV_of_zero_in_one_or_more": 1, "their_mean_span": "0.06 eV, or 5% of the shifts' mean size"}, "clean_face's_top_atoms'_binding_energies_in_r²SCAN_eV": ["Al bonded to 3 O, 0.0 Å deep: 79.04", "O bonded to 3 Al, 0.1 Å deep: 535.48", "Al bonded to 6 O, 1.0 Å deep: 78.19", "Al bonded to 6 O, 1.3 Å deep: 78.65"], "structure": {"about": "In Å, with z along the outward normal. The atoms with lines are numbered, and the rest of the species and the slab's nearest atoms follow.", "cell_ang": [[12.576, 0.0, 0.0], [-6.288, 10.891, 0.0], [0.0, 0.0, 21.0]], "atoms": ["Zn1 0.00 0.00 0.00", "C2 -2.16 1.95 1.14", "C3 0.20 -0.58 1.82", "O4 -0.54 1.25 -1.47", "Al5 -2.13 1.93 -0.82", "O6 3.64 1.27 -3.59", "Al7 2.49 0.33 -2.00", "H -3.02 2.56 1.43", "H -1.28 2.42 1.59", "H -2.29 0.98 1.62", "H 0.30 0.27 2.49", "H -0.68 -1.15 2.14", "H 1.08 -1.22 1.92", "O 4.03 -0.28 -1.54", "O 2.13 1.95 -1.55", "O -2.32 3.49 -1.57", "O 1.13 -0.70 -1.57", "O -3.30 0.85 -1.57", "Al 0.59 2.40 -2.33", "Al 2.43 0.32 -4.65", "Al 3.30 2.93 -2.62", "Al -0.30 -0.20 -2.78", "Al 5.17 0.83 -2.34", "Al 5.15 0.82 -4.95", "O 2.64 -1.22 -3.58", "O 0.95 0.91 -3.64", "O -1.40 -1.13 -1.49", "O 4.73 2.37 -1.52", "O 5.43 -0.62 -3.67", "O 6.22 1.80 -3.66", "O 3.83 -0.16 -5.85", "O -0.74 2.84 -3.66", "O 2.14 1.76 -5.86", "O -1.83 0.23 -3.70", "O 0.23 3.92 -1.49", "Al 4.27 -1.76 -2.62", "Al 1.53 -2.29 -2.36"]}, "run_times": ["the ground state of a slab in VASP, in PBEsol and then r²SCAN and then HSE06, with its answer to a field (149 atoms): 1,826 s on 16 vCPUs (Intel Xeon).", "a core hole of a slab in VASP, in PBEsol and then r²SCAN and then HSE06, 7 runs (149 atoms): 823 to 1,287 s each on 16 vCPUs (AMD EPYC, Intel Xeon)."]}